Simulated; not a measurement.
{"formula": "V2Rh6Ir", "space_group": "C2/m", "property": "optical response and colour of a metal", "method": {"name": "r²SCAN", "program": "dft", "known_error": "In our tests on 21 metals, its reflectance near 633 nm missed the measured one by 4 percentage points in the median, but by 19 to 28 in copper, TiN and AuAl₂, and in an earlier test by 38 in VN."}, "notes": ["The spectrum is that of independent particles, without local fields or spin–orbit coupling. The free electrons' damping isn't calculated, but taken as 0.1 eV. The transitions between bands are smeared by 0.1 eV, and their lifetimes, which would smooth peaks and dips, are left out.", "A reflectance is a flat surface's at normal incidence, and the colour is that of its mirror reflection in daylight. They and ε are means over polarisations. The film is free-standing and has that mean ε, and the sunlight is AM1.5G. The sphere is far smaller than the wavelength, and a value for a range is a mean over photon energy.", "The lowest plasmon is taken as the first energy at which ε₁ rises through zero with an ε₂ under 2, or under 5 if that zero is sharp. The strongest peak of energy loss can lie far higher. Over 8 eV ε₁ often grazes zero, so the plasmon can be many eV wide, and another zero could have counted. Its energy hasn't been tested against measurement."], "values": {"unscreened_plasma_energy_of_free_electrons_eV": 3.95, "least_unscreened_plasma_energy_over_polarisations_eV": 3.71, "polarisation_of_plasmon_and_onset": "in the direction in which the crystal conducts best", "lowest_plasmon_eV": 9.43, "interband_onset_eV": null, "reflectance_percent": {"450 nm": 74, "550 nm": 74, "633 nm": 74, "650 nm": 75}, "permittivity_at_633_nm": {"ε1": -21, "ε2": 49}, "interband_ε2": {"0.5 eV": 161, "0.75 eV": 126, "1 eV": 97, "1.25 eV": 76, "1.5 eV": 67, "2 eV": 47, "3 eV": 22, "5 eV": 5.5}, "plasmonic_quality_−ε1/ε2_at_633_nm": 0.44, "colour_CIELAB": {"L*": 89, "a*": 0, "b*": 0, "C*": 0}, "sunlight_absorbed_by_an_opaque_piece_percent": 25, "daylight_through_a_10_nm_film_percent": 7, "width_of_hyperbolic_range_eV": 0.0, "absorption_of_a_small_sphere_in_water_um2_per_um3": {"400 to 700 nm": 6.3, "700 to 1350 nm": 1.9}, "mean_interband_ε2_from_800_to_2500_nm": 100}, "structure": {"cell": {"a": 11.39, "b": 3.744, "c": 6.052, "beta": 108.15}, "sites": [["V", "4i", 0.4424, 0, 0.6768], ["Rh", "4i", 0.1067, 0, 0.6619], ["Rh", "4i", 0.216, 0, 0.3348], ["Rh", "4i", 0.3356, 0, 0.9962], ["Ir", "2a", 0, 0, 0]], "relaxed_in": "r²SCAN", "starting_structure": "a calculated one from the Alexandria database"}, "ground_state": {"method": "r²SCAN", "program": "dft", "energy_above_hull_meV_per_atom": 78, "magnetic_order": "none"}, "notes_on_the_results": {"notes": ["The free electrons' plasma energy is 3.95 eV (4.2 along b, 4.0 at 6° from a and 3.7 nearly perpendicular to the ab plane). The plasmon is given for light polarised in the direction in which the crystal conducts best. With the transitions between bands, the lowest plasmon lies at 9.43 eV, where that polarisation's ε₁ rises through zero and ε₂, with the free electrons' part, is 1.8.", "For light polarised in the direction in which the crystal conducts best, the ε₂ of the transitions between bands is already over 1 at 0.3 eV, the lowest energy that is looked at, so no onset is given. A clear window, in which it stays under 1 just above the plasmon, is looked for only where the plasmon lies under 5 eV.", "At 633 nm, depending on the polarisation, the reflectance runs from 73 to 76%, a contrast of 4 points by the unrounded values.", "The absorption of a small sphere of it in water has no strong, clear peak between 0.5 and 5 eV, but rises to 60 μm² per μm³ by 5 eV. The sphere's plasmon needs ε₁ near −3.5 and a small ε₂.", "From 0.67 eV to 0.82 eV, ε₁ is negative for one polarisation and positive for another. But to count as hyperbolic it has to be larger in size than ε₂ in both, and no such range is 0.05 eV wide. Within that stretch it comes nearest at 0.76 eV, where ε is −25 + 128i at 43° from a and 4.5 + 133i at 25° from c."]}, "run_times": {"this_property": ["r²SCAN single point with independent-particle optics (9 atoms, 525 k-points, 158 bands, k·p interpolation between the k-points): 4.5 min on 4 vCPUs (Intel Xeon)."]}}